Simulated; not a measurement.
{"formula": "Li4Sr3As2P2", "space_group": "Immm", "property": "effective masses", "method": {"name": "r²SCAN without spin–orbit coupling or phonons, as the bare bands' conductivity masses, averaged over each edge's carriers at 300 K", "program": "The DFT code and BoltzTraP2 26.3.1"}, "notes": ["A carrier's mass is the harmonic mean over directions.", "The distance to the next band is the least at one k-point, among the states within 0.1 eV of the edge.", "Coordinates of k are in the reciprocal axes of the conventional cell."], "caution": "Some of these results are doubtful; see the notes after them.", "values": {"electron_mass_mₑ": 0.56, "electron_masses_by_direction_mₑ": {"along b": 0.25, "along a": 0.83, "along c": 7.8}, "electron_density_of_states_mass_mₑ": 1.3, "effective_density_of_conduction_states_at_300_K_per_cm3": 3.9e+19, "conduction_bottom_at": "near k = (0, 0.51, 0.04)", "distance_to_the_next_conduction_band_eV": 1.11, "hole_mass_mₑ": 0.38, "hole_masses_by_direction_mₑ": {"along b": 0.22, "along a": 0.34, "along c": 1.9}, "hole_density_of_states_mass_mₑ": 0.49, "effective_density_of_valence_states_at_300_K_per_cm3": 8.7e+18, "valence_top_at": "zone-boundary point k = (0, 0, 1)", "distance_to_the_next_valence_band_eV": 0.49}, "structure": {"cell": {"a": 4.474, "b": 6.884, "c": 14.819}, "sites": [["Li", "8l", 0, 0.3033, 0.3252], ["Sr", "2a", 0, 0, 0], ["Sr", "4j", 0.5, 0, 0.3713], ["As", "4i", 0, 0, 0.2111], ["P", "4h", 0, 0.1659, 0.5]], "relaxed_in": "r²SCAN", "starting_structure": "a calculated one from the Open Quantum Materials Database"}, "ground_state": {"method": "r²SCAN", "program": "dft", "energy_above_hull_meV_per_atom": 0, "magnetic_order": "none"}, "notes_on_the_results": {"notes": ["The gap of these bands, 0.31 eV, is well under HSE06's with spin–orbit coupling, 0.63, so a light band's mass is probably too light.", "The remaining notes are on the crystal's structure and ground state.", "In r²SCAN, a gap as narrow as this crystal's is often half the real one, or less."], "on_the_method": {"known_error": "These bands' gap is far from HSE06's, which our tests don't cover, and a light band's mass can then be off by a factor of two or more."}}, "run_times": {"this_property": ["r²SCAN single point with band energies, 2 runs (11 atoms, 120 k-points): 11 s (bands at 1 k-point) and 20 s (bands at 50 k-points) on 4 vCPUs (Intel Xeon).", "r²SCAN single point with band energies, 5 runs (11 atoms, 120 k-points): from 5 s (bands at 165 k-points) to 19 s (bands at 320 k-points) on 16 vCPUs, summing to 58 s.", "BoltzTraP2, band interpolation and Boltzmann transport (11 atoms, 3 bands, 680 irreducible k-points): 18 s on 4 vCPUs (AMD EPYC).", "Together these used 19 vCPU-minutes."]}}